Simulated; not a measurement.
{"formula": "Bi2ZnS4", "space_group": "C2/m", "property": "dielectric response", "method": {"name": "r²SCAN perturbation theory, at 0 K", "program": "dft", "known_error": "In our tests of r²SCAN on salts of Pb or Bi, without spin–orbit coupling, no electronic permittivity under 10 was compared with a measurement."}, "notes": ["The indices and the reflectance, at normal incidence, hold well below the gap and above the vibrations, and the polarisability is by Clausius and Mossotti's relation. A single permittivity is a mean over directions, and the single index and the reflectance follow from the mean electronic permittivity. The principal indices are listed lowest first, and the birefringence is their spread.", "Tensors have x along a and y in the plane of a and b, and a Born tensor is that of the atom at its site's listed position, with a row for each direction of the field. An element's sites are numbered in the structure's order.", "The listed frequencies are harmonic, at Γ and transverse, with each degenerate set given once, and a negative one is imaginary. Stability away from Γ wasn't calculated.", "The remaining notes are on the crystal's structure and ground state.", "Without spin–orbit coupling, the gap in r²SCAN of a compound of Pb, Bi or Po can be far wider than the real one, as it is in PbTe and Bi₂Te₃.", "With spin–orbit coupling a gap in r²SCAN is usually too narrow, so it needn't be nearer the real one than the gap without."], "caution": "Some of these results are doubtful; see the notes after them.", "values": {"static_permittivity": null, "electronic_permittivity": 9.92, "ionic_permittivity": null, "refractive_index": 3.15, "principal_refractive_indices": [2.924, 3.083, 3.424], "birefringence": 0.5, "reflectance_below_the_gap": 0.268, "electronic_polarisability_Å3_per_formula_unit": 29.8, "static_permittivity_tensor": null, "electronic_permittivity_tensor": [[9.45, 0, 0.22], [0, 11.7, 0], [0.22, 0, 8.6]], "born_charges_e": [{"site": "Bi1", "mean": 4.73, "tensor": [[3.91, 0, 0.48], [0, 6.0, 0], [-0.26, 0, 4.29]]}, {"site": "Bi2", "mean": 4.61, "tensor": [[3.68, 0, -0.04], [0, 6.38, 0], [0.64, 0, 3.78]]}, {"site": "Zn1", "mean": 2.92, "tensor": [[3.88, 0, -0.51], [0, 3.16, 0], [-0.56, 0, 1.72]]}, {"site": "Zn2", "mean": 3.08, "tensor": [[4.15, 0, 0.41], [0, 3.35, 0], [0.49, 0, 1.76]]}, {"site": "S1", "mean": -2.98, "tensor": [[-2.78, 0, -0.66], [0, -3.75, 0], [-1.03, 0, -2.42]]}, {"site": "S2", "mean": -3.03, "tensor": [[-2.71, 0, 0.56], [0, -4.38, 0], [0.81, 0, -1.99]]}, {"site": "S3", "mean": -3.04, "tensor": [[-2.92, 0, -0.32], [0, -3.65, 0], [-0.44, 0, -2.53]]}, {"site": "S4", "mean": -3.3, "tensor": [[-3.19, 0, 0.03], [0, -3.85, 0], [0.3, 0, -2.86]]}], "infrared_active_frequencies_cm-1": [-84, -76, -45, -24, 12, 32, 54, 80, 83, 96, 101, 177, 180, 226, 230, 242, 251, 279, 281, 310, 335], "permittivity_that_each_adds": null, "other_optical_frequencies_cm-1": [34, 47, 58, 77, 86, 93, 128, 133, 158, 168, 210, 218, 233, 243, 261, 274, 290, 292], "highest_polar_longitudinal_frequency_cm-1": 343}, "structure": {"cell": {"a": 12.78, "b": 3.99, "c": 14.508, "beta": 115.72}, "sites": [["Bi", "4i", 0.2229, 0, 0.3714], ["Bi", "4i", 0.3514, 0, 0.136], ["Zn", "2a", 0, 0, 0], ["Zn", "2c", 0, 0, 0.5], ["S", "4i", 0.0097, 0, 0.1622], ["S", "4i", 0.153, 0, 0.6661], ["S", "4i", 0.335, 0, 0.9515], ["S", "4i", 0.3935, 0, 0.5573]], "relaxed_in": "r²SCAN", "starting_structure": "a calculated one from the Open Quantum Materials Database"}, "ground_state": {"method": "r²SCAN", "program": "dft", "energy_above_hull_meV_per_atom": 68, "magnetic_order": "none"}, "notes_on_the_results": {"notes": ["The static permittivity is too unsure to count as a result. A vibration at Γ is imaginary, at 84i cm⁻¹, so in r²SCAN the crystal would distort, unless zero-point motion or heat holds it. The ions' response holds only at a minimum. Moving the atoms along the vibration at 84i cm⁻¹ would lower the space group to C2. From the electrons and the real vibrations alone, the static permittivity would be 74.1 along b, and from 23.2 to 26.1 in the plane of a and c, with a mean of 41.2. That leaves out a polar vibration that came out imaginary or at zero, so a real crystal's value may be far higher for a field along that vibration's dipole.", "The lowest optical vibration's kinetic energy is 67% Zn and 33% S, and the highest one's 64% S and 36% Zn.", "By site, the lowest vibration's kinetic energy is 67% Zn1 and 22% S3.", "The structure's symmetry forbids piezoelectricity."]}, "run_times": {"this_property": ["r²SCAN DFPT Γ-point phonons, permittivity and Born charges with their ground state (14 atoms, 54 k-points, further k-points of its own for the field's response): 1.9 min on 16 vCPUs (Intel Xeon)."]}}